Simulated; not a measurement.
{"formula": "Ag3Au7Sn2", "space_group": "P2/m", "property": "Mössbauer parameters", "of": {"nucleus": "119Sn"}, "method": {"name": "r²SCAN", "program": "dft", "known_error": "In our tests its isomer shifts missed 27 measured ones by 0.12 mm/s on average, and its splittings were typically a quarter off, and too large for tin(II)."}, "notes": ["The parameters are for atoms at rest. Velocities are for the γ ray of 23.87 keV. The splitting has the sign of eQVzz, for the excited level's tabulated quadrupole moment Q of −132 mb (Stone, IAEA, INDC(NDS)-0833, 2021).", "The isomer shift is against CaSnO₃ or SnO₂, from the density at the nucleus by a straight line that is fitted to the measured shifts of 27 sites. How well it ranks similar crystals hasn't been tested.", "Spin–orbit coupling is left out, which can move the gradients at and beside Au and Sn. In our tests it moved some heavy elements' by next to nothing, and Bi's in Bi₂Se₃ by over half."], "values": {"sites": {"Sn": {"isomer_shift_mm_per_s": 2.09, "quadrupole_splitting_mm_per_s": 0.59, "Vzz_1e21_V_per_m2": -7.01, "asymmetry": 0.22, "Vzz_axis": "at 47° to its shortest bond (to Au)"}}}, "structure": {"cell": {"a": 3.979, "b": 4.118, "c": 14.637, "beta": 97.67}, "sites": [["Ag", "1a", 0, 0, 0], ["Ag", "2n", 0.2144, 0.5, 0.4281], ["Au", "1e", 0.5, 0.5, 0], ["Au", "2m", 0.2883, 0, 0.576], ["Au", "2m", 0.4293, 0, 0.8564], ["Au", "2n", 0.0752, 0.5, 0.1539], ["Sn", "2m", 0.1421, 0, 0.2858]], "relaxed_in": "r²SCAN", "starting_structure": "a calculated one from the Alexandria database"}, "ground_state": {"method": "r²SCAN", "program": "dft", "energy_above_hull_meV_per_atom": 79, "magnetic_order": "none"}, "notes_on_the_results": {"notes": ["By Löwdin's projections, Sn's valence shell holds 1.67 s and 2.85 p electrons, of which the p orbital along the axis of Vzz holds 1.04 electrons, and the two across it 0.91 each on average. These counts move charge from anions to cations, so they compare only between sites with like neighbours, and to about 0.03 electron. In our tests an imbalance of under 0.2 electron followed the gradient poorly. In a few test crystals an s electron was worth about +3.6 mm/s of shift, and a p electron −0.4.", "The remaining notes are on the crystal's structure and ground state.", "The crystal's structure is within 0.1 Å of space group Cmmm."]}, "run_times": {"this_property": ["r²SCAN single point with electric field gradients, 2 runs (12 atoms): 9 s (396 k-points) and 25 s (832 k-points) on 16 vCPUs.", "r²SCAN single point (12 atoms, 396 k-points): 20 s on 16 vCPUs (Intel Xeon).", "Together these used 14 vCPU-minutes."]}}